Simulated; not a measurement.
{"kind": "the pinning of a ferroelectric domain wall by a point defect", "material": "ZnO", "phase": "wurtzite (P6₃mc), whose non-polar parent has flat hexagonal layers. That phase is assumed, and needn't be the stable one, nor switch in practice", "condition": "on its own relaxed lattice", "wall": "180° wall on (21-30), an IDB* with a kink every 2½ cells, whose step moves those kinks", "defect": "Li in place of Zn, with a charge of −1", "site": "at (0.333, 0.667, 0) of the non-polar parent's cell", "method": "Plane-wave PAW DFT at 0 K, with no applied field and no zero-point energy, in our DFT code, whose builds are named with the runs below. The main method is r²SCAN+rVV10, on whose forces the structures were relaxed. The periodic cell has 216 sites and two walls, and is 29 Å long. Its vectors are held at the clean cell's, midway through a step. The defect repeats every 8.5 Å along the wall, one to 89 Å², and every energy is for that area. A uniform background balances its charge, with no correction. Its images make a charged sheet, whose field can attract a wall that is more polarisable than a domain. One wall was put at 8 places, 1.1 Å apart. At each, the defect began on its own site, wherever the switching had carried that, and its diffusion wasn't searched. Deep in a domain the defect lies 8.8 Å or more from either wall. Each time DFT relaxed it, the learned potential PET-MAD then relaxed 11 shaken copies, and DFT tried the lowest other forms that it found, and those from the wall's other places, if any. A wall's stated distance leaves out any slide or lean of under a fifth of a step. At its lowest place, the host's moves and any empty site count from a clean cell whose wall lies only about there, which can shift them by 0.1 Å or more. A climbing elastic band joins each place to the next. It began on the clean wall's path, and on another too where PET-MAD found a lower one from other orders of the moving rows. The values in r²SCAN, PBEsol, LDA and HSE06 are single points on the main method's structures, stretched to each one's own lattice, which tend to agree better than separate relaxations would. Our DFT code's energies are on a shifted 2×2×1 k-mesh, at a cutoff of 540 eV (510 in HSE06). Its search for lower electronic states was on for each of those points, which were closed shells, without spin.", "numerical_checks": "For 55 cases in AlN, GaN and ZnO, a cell of 1.5 or 2 times the area, with longer columns, changed 54 bindings by 0.012 eV on average (7% of their mean size, and 0.15 eV at most, though some under 0.04 eV rose by half or more), and one by 0.22 eV, or 46% (GaN's N vacancy with a charge of +3, which took another form in the wider cell). But the barrier through the defect, less the clean wall's, fell in 46 of the 47 that have one, on average by about 100% of its mean size, and in nine enough to change its sign. For three defects in PbTiO₃, at 2.25 times the area, those two changes were 27% and 87%. For six at HfO₂'s Pbca wall, at twice the area, they were 7% and 104%, and for a charged vacancy the second changed sign. At another of HfO₂'s (010) walls three bindings fell by 8 to 38%, most for a charged vacancy that had held the wall partway through a step. So barriers, and such bindings, hold only for the cell that is named. Other walls of fluorites, and the niobates, hadn't been compared so. In 16 cases VASP's bindings on the same structures differed by 4% on average. Three times as many shaken copies changed none of 15 defects in AlN, HfO₂ and PbTiO₃ by over 1 meV, but shakes can miss a lower form altogether. Only fluorites can have had such starts, and the method says if they did. ", "series": ["The 180° wall on (21-30), an IDB* with a kink every 2½ cells, whose step moves those kinks, in ZnO, on its own relaxed lattice, with a defect at (0.333, 0.667, 0) of the non-polar parent's cell, in a supercell of 216 sites, changing the defect"], "lab_check": "No measured barrier or binding energy was found, nor any directly measured wall energy, so those are unchecked. The main method met five of six marks on walls' structure and gap, which were set beforehand. At GaN's (10-10) wall one domain's Ga layers lie 7.5 pm along c from the other's N layers, against a measured 8 ± 1 (7% less), and the wall expands by 4.7 pm, against 0 ± 4, which is the miss (1.7% of the planes' spacing; Labat et al., doi:10.1021/acsnano.5b03857). That plane is lower than (11-20), as is seen. The gap there is unchanged within 0.4%, where luminescence suggests a fall of 0.55% (arXiv:1607.04036). That met its mark only barely, so small changes of a gap shouldn't be trusted. In GaN with 31% Sc, the steps between facing columns are 2% larger for the metals, and 15% smaller for N, than those imaged in a film that its authors modelled at that share (arXiv:2312.08645).", "frame": "The wall lies in the xy plane, with the domain A above it and B below, and a step moves it upwards, so that B grows. From the non-polar parent, A's cations are shifted against its anions towards +x, and B's towards −x, and at a 90° wall both towards +z as well. A row is a line of atoms along x.", "meanings": "The binding energy is how far the lowest of the wall's places lies below the defect deep in the domain that it prefers. It's about zero or negative for a defect that repels the wall. The highest climb is the largest rise from any place to a later one as the wall passes, where steps beyond those calculated are taken to have the clean barrier.", "binding_energy_eV": {"r²SCAN+rVV10": 0.057, "r²SCAN": 0.057, "PBEsol": 0.051, "LDA": 0.058, "HSE06": 0.062}, "energy_deep_in_B_less_that_deep_in_A_eV": {"r²SCAN+rVV10": 0.0, "r²SCAN": 0.0, "PBEsol": 0.0, "LDA": 0.0, "HSE06": 0.0}, "clean_wall's_barrier_eV": {"r²SCAN+rVV10": 0.491, "r²SCAN": 0.486, "PBEsol": 0.482, "LDA": 0.524, "HSE06": 0.486}, "barrier_of_the_step_through_the_defect_upwards_and_downwards_eV": {"r²SCAN+rVV10": [0.455, 0.455], "r²SCAN": [0.452, 0.452], "PBEsol": [0.452, 0.452], "LDA": [0.482, 0.482], "HSE06": [0.449, 0.449]}, "highest_climb_to_pass_the_defect_upwards_and_downwards_eV": {"r²SCAN+rVV10": [0.577, 0.549], "r²SCAN": [0.574, 0.544], "PBEsol": [0.559, 0.533], "LDA": [0.611, 0.582], "HSE06": [0.58, 0.548]}, "agreement": "The methods agree on the sign of the defect's binding energy to the wall, and span 18% of the largest value. The methods agree on the sign of the barrier of the step through the defect, as the mean of its two directions, less the clean wall's, and span 30% of the largest value. The methods agree on the sign of the highest climb to pass the defect, in the harder direction, less the clean wall's barrier, and span 18% of the largest value.", "as_the_wall_passes": {"states": ["defect deep in A", "wall 3.5 Å below the defect", "top of band 1", "wall 2.5 Å below the defect", "top of band 2", "wall 1.4 Å below the defect", "top of band 3", "wall 0.3 Å below the defect", "top of band 4", "wall 0.7 Å above the defect", "top of band 5", "wall 1.8 Å above the defect", "top of band 6", "wall 2.8 Å above the defect", "top of band 7", "wall 3.9 Å above the defect", "defect deep in B"], "energies_eV": {"r²SCAN+rVV10": [0.0, -0.005, 0.481, 0.017, 0.461, -0.057, 0.429, -0.024, 0.431, -0.024, 0.493, 0.051, 0.51, 0.026, 0.519, 0.004, 0.0], "r²SCAN": [0.0, -0.006, 0.475, 0.018, 0.46, -0.057, 0.425, -0.023, 0.428, -0.023, 0.493, 0.053, 0.508, 0.028, 0.516, 0.004, 0.0], "PBEsol": [0.0, -0.006, 0.469, 0.017, 0.46, -0.051, 0.426, -0.017, 0.435, -0.017, 0.493, 0.052, 0.502, 0.026, 0.508, 0.003, 0.0], "LDA": [0.0, -0.005, 0.513, 0.019, 0.487, -0.058, 0.46, -0.023, 0.458, -0.024, 0.52, 0.055, 0.544, 0.029, 0.553, 0.004, 0.0], "HSE06": [0.0, -0.007, 0.475, 0.019, 0.459, -0.062, 0.42, -0.028, 0.421, -0.028, 0.494, 0.054, 0.512, 0.029, 0.518, 0.003, 0.0]}}, "in_r²SCAN+rVV10": {"clean_wall_energy_mJ_per_m2": 209, "single_domain": {"lattice_Å": {"a": 3.226, "c": 5.195}, "change_of_polarisation_as_the_wall_passes_by_Berry_phases_µC_per_cm2": 170.3}, "deep_in_A": {"Li in place of Zn": {"distances_to_the_nearest_counter_ions_Å": [1.95, 1.96, 1.96, 1.96, 3.27], "Bader_charge": 0.89}, "furthest_move_of_a_host_atom": "Zn, by 0.08 Å"}, "deep_in_B": {"Li in place of Zn": {"distances_to_the_nearest_counter_ions_Å": [1.95, 1.96, 1.96, 1.96, 3.26], "Bader_charge": 0.89}, "furthest_move_of_a_host_atom": "Zn, by 0.09 Å"}, "at_the_lowest_of_the_wall's_places": {"Li in place of Zn": {"distances_to_the_nearest_counter_ions_Å": [1.93, 1.94, 1.96, 2.03, 3.27], "Bader_charge": 0.89}, "furthest_move_of_a_host_atom": "Zn, by 0.09 Å"}}, "from_the_last_filled_level_to_the_first_empty_one_on_the_k-mesh_deep_in_A_deep_in_B_and_at_the_lowest_place_eV": {"about": "The charged sheet bends the bands across this cell, which can narrow these by 1 eV or more, and in a squat cell its images can widen them. So they're neither the crystal's gap nor a lone defect's level.", "r²SCAN+rVV10": [1.81, 1.81, 1.75], "HSE06": [2.97, 2.96, 2.89], "with_the_walls_and_no_defect": {"r²SCAN+rVV10": 2.1, "HSE06": 3.34}}, "structure_in_r²SCAN+rVV10": {"about": "The atoms within 3.9 Å of the defect at the lowest of the wall's places, in Å from it.", "atoms": ["Li 0.000 0.000 0.000", "O -0.621 1.801 0.319", "O -0.618 -1.226 1.375", "O -0.107 -0.610 -1.862", "O 2.025 0.005 -0.009", "Zn 1.866 -0.604 -1.822", "Zn -2.546 -1.205 1.349", "Zn 2.550 -1.209 1.361", "Zn -2.552 1.792 0.304", "Zn 2.547 1.810 0.305", "Zn -0.009 -0.613 3.087", "Zn -0.009 2.415 2.037", "Zn -0.021 -3.019 1.004", "Zn -0.051 3.008 -1.050", "O -3.267 0.006 0.007", "Zn -0.648 -2.394 -2.201", "Zn -0.687 0.599 -3.214", "O -0.624 1.219 3.498", "Zn -3.235 -0.615 -1.842", "O 1.971 -0.610 3.160", "O 1.970 2.446 2.093", "O 1.962 -3.055 1.034", "O 1.987 3.056 -1.094", "O -0.613 -3.694 -0.735", "O -0.091 2.436 -2.948"]}, "run_times": ["r²SCAN+rVV10 relaxation of the unit cell in our DFT code, with starts or steps proposed by the learned potential PET-MAD, and its Berry phases (4 atoms): 22 s on 8 vCPUs (AMD EPYC).", "r²SCAN+rVV10 relaxations and elastic bands of a clean wall in our DFT code, with starts or steps proposed by the learned potential PET-MAD (108 atoms): 1,025 s on 8 vCPUs (AMD EPYC).", "r²SCAN+rVV10 single points in our DFT code, with a search for lower electronic states (108 atoms): 145 s on 8 vCPUs (AMD EPYC).", "r²SCAN+rVV10 relaxations and elastic bands of the clean wall in the defect's cell, in our DFT code, with starts or steps proposed by the learned potential PET-MAD (216 atoms): 2,469 s on 32 vCPUs (AMD EPYC).", "r²SCAN+rVV10 relaxations of the defect with the wall at one place, in our DFT code, with starts or steps proposed by the learned potential PET-MAD, 10 runs (216 atoms): 122 to 955 s each on 16 vCPUs (AMD EPYC, Intel Xeon).", "r²SCAN+rVV10 relaxations in our DFT code, where the defect's forms at the wall's places differed, from each other's: 5 s on 16 vCPUs (AMD EPYC).", "r²SCAN+rVV10 elastic bands of one step of the wall, in our DFT code, with starts or steps proposed by the learned potential PET-MAD, 7 runs (216 atoms): 958 to 2,138 s each on 16 vCPUs (AMD EPYC, Intel Xeon).", "r²SCAN+rVV10 single points in our DFT code, with a search for lower electronic states, 2 runs (216 atoms): 410 to 2,018 s each on 16 vCPUs (AMD EPYC, Intel Xeon).", "r²SCAN relaxation of the unit cell in our DFT code, with starts or steps proposed by the learned potential PET-MAD, and its Berry phases (4 atoms): 23 s on 8 vCPUs (AMD EPYC).", "r²SCAN single points in our DFT code, with a search for lower electronic states, 2 runs (216 atoms): 437 to 2,191 s each on 16 vCPUs (AMD EPYC, Intel Xeon).", "PBEsol relaxation of the unit cell in our DFT code, with starts or steps proposed by the learned potential PET-MAD, and its Berry phases (4 atoms): 19 s on 8 vCPUs (AMD EPYC).", "PBEsol single points in our DFT code, with a search for lower electronic states, 2 runs (216 atoms): 432 to 644 s each on 16 vCPUs (AMD EPYC 9R45, Intel Xeon).", "LDA relaxation of the unit cell in our DFT code, with starts or steps proposed by the learned potential PET-MAD, and its Berry phases (4 atoms): 22 s on 8 vCPUs (AMD EPYC).", "LDA single points in our DFT code, with a search for lower electronic states, 2 runs (216 atoms): 385 to 938 s each on 16 vCPUs (AMD EPYC, Intel Xeon).", "HSE06 relaxation of the unit cell in our DFT code, with starts or steps proposed by the learned potential PET-MAD (4 atoms): 25 s on 8 vCPUs (AMD EPYC).", "HSE06 single points in our DFT code, with a search for lower electronic states, 2 runs (216 atoms): 5,694 to 23,164 s each on 32 vCPUs (AMD EPYC, AMD EPYC 9755)."]}